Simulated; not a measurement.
{"formula": "CuInO2", "space_group": "R-3m", "property": "relaxed structure and ground state", "method": {"name": "AM05", "program": "VASP 6.6.1", "in_general": "The crystal is relaxed with density functional theory in VASP, a plane-wave PAW code, using AM05, a GGA functional, with spin. DFT starts from a learned potential's guess (PET-MAD or PET-OMat) where that lies near the starting structure, and from the starting structure too where the guess goes far. A few collinear magnetic orders are tried wherever a moment survives, and the relaxation keeps the starting symmetry unless such an order lowers it. All this is at 0 K, for perfectly ordered crystals, without zero-point energy, spin–orbit coupling, a Hubbard U or long-range dispersion forces. VASP gives the energies, forces and stresses, and our own optimiser moves the atoms and the cell, with the stress corrected for the finite cutoff."}, "values": {"volume_Å3_per_atom": 13.7, "density_g_per_cm3": 6.38, "band_gap_eV": 0.41, "least_direct_gap_eV": 0.74, "magnetic_order": "none"}, "structure": {"cell": {"a": 3.314, "c": 17.286}, "sites": [["Cu", "3a", 0, 0, 0], ["In", "3b", 0, 0, 0.5], ["O", "6c", 0, 0, 0.1056]], "relaxed_in": "AM05", "starting_structure": "a measured one from the Crystallography Open Database", "before_relaxation": {"space_group": "R-3m", "cell": {"a": 3.292, "c": 17.388}, "sites": [["Cu", "3a", 0, 0, 0], ["In", "3b", 0, 0, 0.5], ["O", "6c", 0, 0, 0.1061]]}}, "measured": ["Measured at an unlisted temperature: a = 3.292 Å and c = 17.388 Å (Shimode et al., Journal of Solid State Chemistry 151, 16, 2000; COD 1521924). The relaxed volume is 0.8% larger. In the measured cell, the relaxed fractional coordinates put every atom within 0.01 Å of its measured place."], "notes_on_the_results": {"notes": ["Relaxed CuInO₂: space group R-3m, 4 atoms in the primitive cell, 13.70 Å³ per atom, 6.38 g/cm³", "Neighbours: Cu has 2 O at 1.82 Å (180° apart). In has 6 O at 2.19 Å [InO₆ octahedron, angles 81 to 99°]. O has 1 Cu at 1.82 Å and 3 In at 2.19 Å. The shortest Cu–Cu distance is 3.31 Å, In–In 3.31 Å and Cu–In 3.46 Å.", "Elemental O couldn't be calculated in AM05, so there is no formation energy.", "Magnetism: no moments. No lower state came from starting with parallel or opposed spins.", "Band gap (AM05): 0.41 eV, indirect, from a point near k = (0.31, 0.31, 1.5) to Γ. The least direct gap is 0.74 eV, at Γ. Here k is in the reciprocal axes of the conventional cell."]}, "run_times": {"this_calculation": ["VASP, AM05 single point, 5 runs: from 14 s (4 atoms, 200 k-points, light settings) to 45 s (8 atoms, 100 k-points, spin-polarised, light settings) on 16 vCPUs, summing to 1.8 min.", "The learned potential PET-OMat, finite-difference Hessian to precondition DFT's relaxation (4 atoms): 10 s on 4 vCPUs (AMD EPYC).", "VASP, AM05 relaxation (4 atoms, 196 k-points, 3 steps): 47 s on 16 vCPUs (AMD EPYC).", "VASP, AM05 single point with band energies (4 atoms, 392 k-points, bands at 241 k-points): 38 s on 16 vCPUs (AMD EPYC).", "Together these used 51 vCPU-minutes."]}}